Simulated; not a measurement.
{"title": "Hydrogen transfer between ligands, on hydroxylated monoclinic HfO₂(-111), with 2.3 terminal OH and 2.3 bridging OH per nm²: first Hf(NEtMe)₄ binds at O–H and loses NEtMe as HNEtMe; and in this step one grafted NEtMe takes a hydrogen from another and leaves as HNEtMe", "sort": "hydrogen transfer between ligands", "process": "Steps of this sort occur in a precursor's thermal decomposition, as in chemical vapour deposition. These molecules and this surface are one of many combinations that were calculated for comparison, and need not be a working process.", "equation": "O–Hf(NEtMe)₃* → O–Hf(NEtMe)(NMeCHMe)* + HNEtMe", "notation": "A star marks what is bound to the surface. The atoms before a grafted atom count the surface's hydrogens that its ligands have taken, and it may be bonded to more. NEtMe is ethylmethylamido.", "surface": "hydroxylated monoclinic HfO₂(-111), with 2.3 terminal OH and 2.3 bridging OH per nm², carrying the product of O–H* + Hf(NEtMe)₄ → O–Hf(NEtMe)₃* + HNEtMe. Its Hf atom is bonded to two O of the face's own", "molecules": ["Hf(NEtMe)₄, tetrakis(ethylmethylamido)hafnium (TEMAH)", "HNEtMe, ethylmethylamine"], "series": [{"series": "on several surfaces: first Hf(NEtMe)₄ binds at X–H and loses NEtMe as HNEtMe; and in this step one grafted NEtMe takes a hydrogen from another and leaves as HNEtMe", "what_changes": "the surface", "here": "hydroxylated monoclinic HfO₂(-111), with 2.3 terminal OH and 2.3 bridging OH per nm²"}, {"series": "on hydroxylated monoclinic HfO₂(-111), with 2.3 terminal OH and 2.3 bridging OH per nm²: first HfL₄ binds at O–H and loses L as HL; and in this step one grafted L takes a hydrogen from another and leaves as HL", "what_changes": "the ligand L", "here": "NEtMe"}], "method": {"slab": "The slab was cut from the bulk crystal, with 3 trilayers, of which the lowest is held. Water was split on it, at places that were sought with the learned potential PET-MAD and ranked in r²SCAN+rVV10. Its back has the same ending, which is held too. The cell has r²SCAN+rVV10's own lattice constants. A terminal OH can lean over to bridge two Hf at almost no change of energy, so an adsorbate can move it. On the like face of ZrO₂ every OH is bridging. For this record DFT relaxed all but the 45 held atoms of the slab's 162 (Hf₃₇C₉H₃₅N₃O₇₈), in a periodic cell of 11.87 by 12.09 Å at 114° (1.31 nm²) that is 30 Å high.", "dft": "Plane-wave PAW DFT in our DFT code, with a cutoff of 540 eV (around which the plane waves fade out), the Γ point alone, Gaussian smearing of 0.01 eV and a dipole correction. Each gas is one molecule in a box, at the same cutoff. Structures were converged on r²SCAN+rVV10's own forces, to 0.03 eV/Å unless a doubt says otherwise, by our optimiser, in which a learned potential only chooses the next point. Each energy is then a single point with a search for lower electronic states, magnetic ones included. The values in HSE06-D3(BJ), rev-vdW-DF2, RPBE and ωB97M-V are such single points on r²SCAN+rVV10's structures, and not those methods' own minima or saddles. RPBE has no dispersion term, so can put a state that dispersion binds, as it does a large adsorbed molecule, far too high.", "search": "Paths were searched with the potential PET-MAD (PET-MAD-S 1.6, learned from r²SCAN without spin), with D3(BJ) added. From 6 choices of reacting atoms it relaxed 192 poses with the bonds half made, tried to climb from 32 of them to saddles, and drove the bonds from 20 other starts, and found 48 paths, repeats included. The choices were of these sorts: from a CH₂ bonded to one C, one Hf and one N; from a CH₂ bonded to one C and one N. A second learned potential made 178 further searches for saddles. 7 of the lowest paths were then tried in DFT. The record gives one that runs downhill from the gas if there is one, and otherwise the lowest, preferring those without side reactions. Each saddle has a negative curvature in DFT, and was followed down on both sides. A lower path, or another reaction altogether, may exist.", "zero_point_terms": "They are harmonic, from the vibrations of 13 atoms at and around the reacting bonds, with all the others held. Each is for r²SCAN+rVV10's own states, and needn't suit a method whose value is between others. None is given for a value whose free molecule isn't wholly among those atoms."}, "known_errors": ["This sort of step hasn't been checked against measurements. Where 17 of our saddles' energies from the gas were set against experiments, mostly for small molecules on silicon and metals, r²SCAN+rVV10 was off by 0.38 eV on average (70% of their mean size), and too low in 16. On the same structures the error was 0.30 eV (55%) in rev-vdW-DF2, 0.28 eV (51%) in RPBE.", "In 97 random steps of this kind, searched with one potential, a second search with twice the tries found a path more than 0.1 eV lower, or one with no barrier, in 16, where barriers averaged 0.9 eV. Three slower ones hadn't ended, and neither search can find a mechanism that wasn't among its routes.", "On our structures, mostly of non-metals, VASP's single points repeated 133 of r²SCAN+rVV10's barriers to 0.008 eV on average (1% of their mean size), and 159 reaction energies to 0.012 eV (1%). A finer k-mesh moved such values by under 0.01 eV on average (under 1%), and by 0.17 eV at most.", "Energies are electronic ones, extrapolated to no smearing, with no zero-point, thermal or entropy terms and no spin–orbit coupling. They hold for this slab and coverage, and the slab's size wasn't varied for this case."], "reacting_bonds": {"site_and_mechanism": "from a CH₂ bonded to one C and one N", "bonds_to_form": ["H147–N153", "Hf126–C140"], "bonds_to_break": ["C140–H147"], "bonds_free_to_break_or_stay": ["Hf126–N153"]}, "outcome": "One saddle was found on the path. The path's largest rise is from the path's start to the products apart.", "values": [{"quantity": "barrier", "definition": "The energy of the saddle less that of the path's start. In RPBE, another of the path's saddles or minima gives a larger value, which is the one given.", "eV": {"r²SCAN+rVV10": 1.59, "HSE06-D3(BJ)": 1.56, "rev-vdW-DF2": 1.49, "RPBE": 1.45, "ωB97M-V": 1.77}, "agreement": "The slab's 4 methods with dispersion span 0.28 eV, or 18% of r²SCAN+rVV10's value.", "zero_point_term_to_add_eV": {"r²SCAN+rVV10": -0.13}}, {"quantity": "reverse barrier", "definition": "The energy of the saddle less that of the path's end.", "eV": {"r²SCAN+rVV10": 0.43, "HSE06-D3(BJ)": 0.48, "rev-vdW-DF2": 0.41, "RPBE": 0.43, "ωB97M-V": 0.61}, "agreement": "The slab's 4 methods with dispersion span 0.20 eV, or 47% of r²SCAN+rVV10's value.", "zero_point_term_to_add_eV": {"r²SCAN+rVV10": -0.14}}, {"quantity": "largest rise", "definition": "Each method's own largest rise from one state to a later one, between the reactants and the products, among the states that it calculated. In r²SCAN+rVV10 it's from the path's start to the products apart.", "eV": {"r²SCAN+rVV10": 2.36, "HSE06-D3(BJ)": 2.31, "rev-vdW-DF2": 2.19, "RPBE": 1.45, "ωB97M-V": 2.44}, "agreement": "The slab's 4 methods with dispersion span 0.25 eV, or 11% of r²SCAN+rVV10's value."}, {"quantity": "reaction energy", "definition": "The energy of the products apart less that of the surface before the step. It's negative where the step releases energy. The surface after was relaxed from this path's end, and may not be in its lowest form.", "eV": {"r²SCAN+rVV10": 2.33, "HSE06-D3(BJ)": 2.29, "rev-vdW-DF2": 2.19, "RPBE": 1.29, "ωB97M-V": 2.42}, "agreement": "The slab's 4 methods with dispersion agree on the sign, and span 0.23 eV, or 10% of r²SCAN+rVV10's value. RPBE, without dispersion, has the same sign as r²SCAN+rVV10."}, {"quantity": "reaction energy to the lowest product found", "definition": "The same equation's energy, to the lowest product of a separate search over sites and conformers, which a learned potential proposed and DFT relaxed. No path to that product was calculated. This case's series take this value. Its route or site, before it relaxed: from a CH₂ bonded to one C and one N. In it Hf126 is bonded to O121, O109, N141, N129, C140, C142 and C128; C140 is bonded to H146, N141, C139 and Hf126.", "eV": {"r²SCAN+rVV10": 2.21, "HSE06-D3(BJ)": 2.17, "rev-vdW-DF2": 2.07, "RPBE": 1.15, "ωB97M-V": 2.29}, "agreement": "The slab's 4 methods with dispersion agree on the sign, and span 0.22 eV, or 10% of r²SCAN+rVV10's value. RPBE, without dispersion, has the same sign as r²SCAN+rVV10."}, {"quantity": "reaction energy before anything leaves", "definition": "The energy of the path's end less that of the surface before the step.", "eV": {"r²SCAN+rVV10": 1.12, "HSE06-D3(BJ)": 1.06, "rev-vdW-DF2": 1.07, "RPBE": 1.03, "ωB97M-V": 1.13}, "agreement": "The slab's 4 methods with dispersion agree on the sign, and span 0.07 eV, or 6% of r²SCAN+rVV10's value. RPBE, without dispersion, has the same sign as r²SCAN+rVV10.", "zero_point_term_to_add_eV": {"r²SCAN+rVV10": 0.01}}, {"quantity": "desorption energy of what leaves", "definition": "The energy of the products apart less that of the path's end. It includes the surface's relaxation afterwards, and no barrier to it was searched for.", "eV": {"r²SCAN+rVV10": 1.21, "HSE06-D3(BJ)": 1.23, "rev-vdW-DF2": 1.11, "RPBE": 0.26, "ωB97M-V": 1.29}, "agreement": "The slab's 4 methods with dispersion agree on the sign, and span 0.18 eV, or 15% of r²SCAN+rVV10's value. RPBE, without dispersion, has the same sign as r²SCAN+rVV10."}], "rate_constants": {"about": "log₁₀ of rates in s⁻¹ over one saddle at one site, by harmonic transition-state theory. Each takes its method's energies, and r²SCAN+rVV10's quantum vibrations of the atoms that the zero-point terms cover, with those under 50 cm⁻¹ raised to that. The spread is that of the methods with dispersion. It isn't the whole error, since tunnelling, other paths, anharmonic motion and the other atoms' entropy are left out. None is given where a barrier is too low for the theory, or from a molecule that the method binds by under 3kT. They haven't been checked against measurements, and aren't rates of growth or etching.", "tables": [{"of": "From the path's start over the saddle. In RPBE another saddle or minimum gives a larger rise, so there the step is probably slower. The products lie above this saddle, so the whole step can be far slower.", "rates": [{"celsius": 100, "log10_per_second": {"r²SCAN+rVV10": -6.9, "HSE06-D3(BJ)": -6.5, "rev-vdW-DF2": -5.5, "RPBE": -4.0, "ωB97M-V": -9.4}, "spread_in_decades": 3.9}, {"celsius": 200, "log10_per_second": {"r²SCAN+rVV10": -2.7, "HSE06-D3(BJ)": -2.4, "rev-vdW-DF2": -1.6, "RPBE": -0.4, "ωB97M-V": -4.6}, "spread_in_decades": 3.0}, {"celsius": 300, "log10_per_second": {"r²SCAN+rVV10": 0.1, "HSE06-D3(BJ)": 0.3, "rev-vdW-DF2": 1.0, "RPBE": 2.0, "ωB97M-V": -1.5}, "spread_in_decades": 2.5}, {"celsius": 400, "log10_per_second": {"r²SCAN+rVV10": 2.0, "HSE06-D3(BJ)": 2.2, "rev-vdW-DF2": 2.8, "RPBE": 3.6, "ωB97M-V": 0.7}, "spread_in_decades": 2.1}]}, {"of": "Backwards from the path's end over the saddle. The molecule can desorb instead, so this doesn't rank gases by how readily they react.", "rates": [{"celsius": 100, "log10_per_second": {"r²SCAN+rVV10": 9.0, "HSE06-D3(BJ)": 8.3, "rev-vdW-DF2": 9.3, "RPBE": 9.0, "ωB97M-V": 6.5}, "spread_in_decades": 2.8}, {"celsius": 200, "log10_per_second": {"r²SCAN+rVV10": 9.9, "HSE06-D3(BJ)": 9.3, "rev-vdW-DF2": 10.1, "RPBE": 9.9, "ωB97M-V": 7.9}, "spread_in_decades": 2.2}, {"celsius": 300, "log10_per_second": {"r²SCAN+rVV10": 10.5, "HSE06-D3(BJ)": 10.0, "rev-vdW-DF2": 10.7, "RPBE": 10.5, "ωB97M-V": 8.8}, "spread_in_decades": 1.9}, {"celsius": 400, "log10_per_second": {"r²SCAN+rVV10": 10.9, "HSE06-D3(BJ)": 10.5, "rev-vdW-DF2": 11.1, "RPBE": 10.9, "ωB97M-V": 9.5}, "spread_in_decades": 1.6}]}]}, "states": {"about": "All of these are r²SCAN+rVV10's, unless a key names another method. An atom's number is its place in the cell, and a bonded neighbour is any atom within about 1.3 times the sum of the covalent radii, which at a saddle can be a mere contact. Energies count from the surface before the step, with any arriving gas far away. An imaginary wavenumber is from DFT's curvature along a direction that the optimiser's model gave, so its size is a lower limit. Stiff vibrations are the harmonic ones above 1300 cm⁻¹, of the atoms around the reacting bonds alone. A slab's gap and edges are those of the whole thin slab at its k-points, surface states and underside included, so they aren't the material's own. Where a molecule has no bound empty level, its LUMO is a state of its box. The dipole is the whole cell's, and is positive where its positive end is on top.", "in_order": [{"state": "the surface before the step", "is": "a minimum", "energy_eV": 0.0, "lengths_Å": {"H147–N153": 3.6, "Hf126–C140": 3.25, "C140–H147": 1.09, "Hf126–N153": 2.06}, "stiff_vibrations_per_cm": [1329, 1374, 1481, 2930, 3073], "bonded_neighbours_Å": {"Hf126": "O121 1.92, O109 2.20, N153 2.06, N141 2.17, N129 2.21, C142 2.64", "C140": "H147 1.09, H146 1.10, N141 1.48, C139 1.52", "H147": "C140 1.09", "N153": "C154 1.45, C152 1.46, Hf126 2.06"}, "bader_charges_e": {"Hf126": 2.5, "C140": 0.38, "H147": 0.0, "N153": -1.26}, "gap_eV": {"r²SCAN+rVV10": 3.39, "HSE06-D3(BJ)": 4.38}, "band_edges_from_the_vacuum_eV": {"r²SCAN+rVV10": {"highest_filled": -4.95, "lowest_empty": -1.55}, "HSE06-D3(BJ)": {"highest_filled": -5.55, "lowest_empty": -1.18}}, "dipole_e_Å": 0.48}, {"state": "the path's start", "is": "a minimum", "energy_eV": -0.03, "lengths_Å": {"H147–N153": 2.55, "Hf126–C140": 3.04, "C140–H147": 1.1, "Hf126–N153": 2.07}, "stiff_vibrations_per_cm": [1345, 1394, 1477, 2988, 3050], "bonded_neighbours_Å": {"Hf126": "O121 1.91, O109 2.18, N153 2.07, N141 2.18, N129 2.20, C142 2.72", "C140": "H146 1.09, H147 1.10, N141 1.48, C139 1.53", "H147": "C140 1.10", "N153": "C154 1.45, C152 1.46, Hf126 2.07"}, "bader_charges_e": {"Hf126": 2.49, "C140": 0.37, "H147": -0.01, "N153": -1.26}, "gap_eV": {"r²SCAN+rVV10": 3.39, "HSE06-D3(BJ)": 4.39}, "dipole_e_Å": 0.51}, {"state": "the saddle", "is": "a saddle", "energy_eV": 1.55, "lengths_Å": {"H147–N153": 1.34, "Hf126–C140": 2.36, "C140–H147": 1.51, "Hf126–N153": 2.28}, "angles_deg": {"C140–H147–N153": 164, "Hf126–N153–H147": 62, "H147–C140–Hf126": 58, "N153–Hf126–C140": 75}, "imaginary_wavenumber_per_cm": 1328, "stiff_vibrations_per_cm": [1375, 1522, 1786, 3052], "bonded_neighbours_Å": {"Hf126": "O121 1.91, O109 2.14, H147 2.03, N141 2.15, N129 2.22, N153 2.28, C140 2.36, C142 2.71", "C140": "H146 1.09, N141 1.48, C139 1.52, Hf126 2.36", "H147": "N153 1.34, Hf126 2.03", "N153": "H147 1.34, C154 1.45, C152 1.46, Hf126 2.28"}, "bader_charges_e": {"Hf126": 2.47, "C140": -0.03, "H147": 0.29, "N153": -1.23}, "gap_eV": {"r²SCAN+rVV10": 2.63, "HSE06-D3(BJ)": 3.54}, "dipole_e_Å": 0.55}, {"state": "the path's end", "is": "a minimum", "energy_eV": 1.12, "lengths_Å": {"H147–N153": 1.02, "Hf126–C140": 2.26, "C140–H147": 2.28, "Hf126–N153": 2.46}, "stiff_vibrations_per_cm": [1377, 1504, 3021, 3328], "bonded_neighbours_Å": {"Hf126": "O121 1.91, O109 2.13, N141 2.17, N129 2.25, N153 2.46, C140 2.26, C142 2.70", "C140": "H146 1.10, N141 1.48, C139 1.52, Hf126 2.26", "H147": "N153 1.02", "N153": "H147 1.02, C154 1.47, C152 1.48, Hf126 2.46"}, "bader_charges_e": {"Hf126": 2.39, "C140": -0.09, "H147": 0.39, "N153": -1.13}, "gap_eV": {"r²SCAN+rVV10": 2.76, "HSE06-D3(BJ)": 3.57}, "dipole_e_Å": 0.88}, {"state": "the surface after the step", "is": "a minimum", "lengths_Å": {"Hf126–C140": 2.23}, "stiff_vibrations_per_cm": [1372, 3012], "bonded_neighbours_Å": {"Hf126": "O121 1.91, O109 2.05, N141 2.15, N129 2.18, C140 2.23, C142 2.69, C128 2.84", "C140": "H146 1.10, N141 1.49, C139 1.51, Hf126 2.23"}, "bader_charges_e": {"Hf126": 2.35, "C140": -0.12}, "gap_eV": {"r²SCAN+rVV10": 2.66, "HSE06-D3(BJ)": 3.49}, "band_edges_from_the_vacuum_eV": {"r²SCAN+rVV10": {"highest_filled": -4.35, "lowest_empty": -1.68}, "HSE06-D3(BJ)": {"highest_filled": -4.84, "lowest_empty": -1.34}}, "dipole_e_Å": 0.43}, {"state": "the leaving gas", "is": "a molecule of C₃H₉N", "lengths_Å": {"H147–N153": 1.01}, "stiff_vibrations_per_cm": [1474, 3495], "bonded_neighbours_Å": {"H147": "N153 1.01", "N153": "H147 1.01, C154 1.45, C152 1.45"}, "bader_charges_e": {"H147": 0.33, "N153": -1.03}, "homo_lumo_gap_eV": {"r²SCAN+rVV10": 5.15, "HSE06-D3(BJ)": 5.6}}]}, "structures": {"about": "Positions in Å of the reacting groups and the atoms that hold them, with the vacuum along +z. The slab is periodic in its plane, so two bonded atoms may be printed a cell apart. The minima and saddles are r²SCAN+rVV10's.", "the path's start": "O109 -1.51 8.93 15.49; O121 -3.81 8.88 16.76; Hf126 -2.09 8.85 17.59; N129 -1.19 10.86 17.54; C139 -1.14 4.50 18.20; C140 -1.78 5.89 18.21; N141 -1.13 6.91 17.35; C142 0.15 7.35 17.96; H146 -2.83 5.81 17.93; H147 -1.76 6.27 19.24; C151 -4.81 9.33 20.47; C152 -3.91 8.23 19.92; N153 -2.55 8.67 19.60; C154 -1.76 8.84 20.79; H155 -5.80 8.94 20.72; H156 -4.94 10.12 19.72; H157 -4.40 9.78 21.37; H158 -4.38 7.81 19.02; H159 -3.86 7.40 20.65; H160 -1.76 7.93 21.41; H161 -2.11 9.66 21.43; H162 -0.72 9.06 20.54", "the saddle": "O109 -1.54 8.96 15.48; O121 -3.80 8.81 16.74; Hf126 -2.07 8.76 17.54; N129 -1.17 10.79 17.58; C139 -1.49 5.54 19.30; C140 -1.97 6.51 18.24; N141 -0.96 6.95 17.24; C142 0.25 7.40 17.94; H146 -2.80 6.06 17.69; H147 -2.51 7.60 19.14; C151 -5.10 10.04 19.72; C152 -4.37 8.70 19.83; N153 -2.93 8.76 19.65; C154 -2.20 9.11 20.85; H155 -6.17 9.91 19.92; H156 -4.98 10.45 18.72; H157 -4.71 10.76 20.44; H158 -4.78 8.02 19.07; H159 -4.59 8.24 20.81; H160 -2.56 8.55 21.72; H161 -2.26 10.18 21.10; H162 -1.13 8.87 20.72", "the path's end": "O109 -1.55 8.96 15.49; O121 -3.82 8.82 16.73; Hf126 -2.08 8.76 17.54; N129 -1.15 10.80 17.62; C139 -1.53 5.77 19.42; C140 -1.97 6.61 18.24; N141 -0.94 6.94 17.22; C142 0.24 7.44 17.91; H146 -2.78 6.09 17.72; H147 -3.05 7.99 19.70; C151 -5.24 10.48 19.24; C152 -4.74 9.11 19.64; N153 -3.26 8.99 19.69; C154 -2.67 9.57 20.90; H155 -6.34 10.48 19.28; H156 -4.94 10.73 18.23; H157 -4.89 11.27 19.92; H158 -5.08 8.38 18.91; H159 -5.14 8.83 20.63; H160 -3.18 9.22 21.80; H161 -2.73 10.66 20.88; H162 -1.62 9.30 20.95"}, "run_times": ["search for the lowest product with the learned potential PET-MAD and D3(BJ), 2 runs (162 to 175 atoms): 865 to 1,276 s each on 16 vCPUs (AMD EPYC).", "first guesses at the step's saddles with the learned potential PET-MAD and D3(BJ), 2 runs (162 to 175 atoms): 739 to 1,337 s each on 16 vCPUs (AMD EPYC, Intel Xeon).", "relaxations with a learned potential, and not DFT, 2 runs (149 to 162 atoms): 11 to 66 s each on one shared H100.", "checks of the proposed structures with the learned potential PET-MAD and D3(BJ), 3 runs (162 to 175 atoms): 88 to 443 s each on 8 vCPUs (AMD EPYC).", "r²SCAN+rVV10 relaxation in our DFT code, with the learned potential PET-MAD choosing the steps, 11 runs (126 to 162 atoms): 44 to 582 s each on 16 vCPUs (AMD EPYC).", "r²SCAN+rVV10 single point in our DFT code, with a search for lower electronic states, 15 runs (126 to 162 atoms): 99 to 489 s each on 16 vCPUs (AMD EPYC).", "r²SCAN+rVV10 relaxation of a molecule in our DFT code, with the learned potential PET-MAD choosing the steps (49 atoms): 60 s on 16 vCPUs (AMD EPYC).", "r²SCAN+rVV10 single point of a molecule in our DFT code, with a search for lower electronic states (49 atoms): 68 s on 16 vCPUs (AMD EPYC).", "search for the step's paths with the learned potential PET-MAD and D3(BJ) (162 atoms): 4,038 s on 16 vCPUs (AMD EPYC).", "searches for saddles and their ends with a learned potential, and not DFT, 3 runs (162 atoms): 37 to 142 s each on one shared H100.", "turning groups about their bonds, with no energies: 3 s on 4 vCPUs (AMD EPYC).", "r²SCAN+rVV10 search for saddles and their ends in our DFT code, with the learned potential PET-MAD choosing the steps (162 atoms): 5,025 s on 16 vCPUs (AMD EPYC).", "r²SCAN+rVV10 relaxation of a molecule in our DFT code, with the learned potential PET-MAD choosing the steps, 2 runs (13 atoms): 25 to 39 s each on 8 vCPUs (AMD EPYC, Intel Xeon).", "r²SCAN+rVV10 single point of a molecule in our DFT code, with a search for lower electronic states, 2 runs (13 atoms): 24 to 49 s each on 8 vCPUs (AMD EPYC, Intel Xeon).", "rev-vdW-DF2 single point in our DFT code, with a search for lower electronic states, 2 runs (149 to 162 atoms): 94 to 157 s each on 16 vCPUs (AMD EPYC).", "RPBE single point in our DFT code, with a search for lower electronic states, 2 runs (149 to 162 atoms): 89 to 102 s each on 16 vCPUs (AMD EPYC).", "HSE06-D3(BJ) single point in our DFT code, with a search for lower electronic states, 2 runs (149 to 162 atoms): 23 s each on one H200.", "ωB97M-V single point in our DFT code, with a search for lower electronic states, 2 runs (149 to 162 atoms): 56 to 60 s each on one H200.", "rev-vdW-DF2 single point of a molecule in our DFT code, with a search for lower electronic states (13 atoms): 37 s on 8 vCPUs (Intel Xeon).", "RPBE single point of a molecule in our DFT code, with a search for lower electronic states (13 atoms): 17 s on 8 vCPUs (Intel Xeon).", "HSE06-D3(BJ) single point of a molecule in our DFT code, with a search for lower electronic states (13 atoms): 38 s on 8 vCPUs (Intel Xeon).", "ωB97M-V single point of a molecule in our DFT code, with a search for lower electronic states (13 atoms): 99 s on 8 vCPUs (Intel Xeon).", "rev-vdW-DF2 single points on 4 structures in our DFT code, with a search for lower electronic states (162 atoms): 480 s on 16 vCPUs (AMD EPYC).", "RPBE single points on 4 structures in our DFT code, with a search for lower electronic states (162 atoms): 397 s on 16 vCPUs (AMD EPYC).", "HSE06-D3(BJ) single points on 4 structures in our DFT code, with a search for lower electronic states (162 atoms): 103 s on one H200.", "ωB97M-V single points on 4 structures in our DFT code, with a search for lower electronic states (162 atoms): 205 s on one H200.", "r²SCAN+rVV10 force constants by finite differences in our DFT code, 5 runs (149 to 162 atoms): 1,026 to 1,454 s each on 16 vCPUs (AMD EPYC).", "r²SCAN+rVV10 force constants by finite differences in our DFT code (13 atoms): 140 s on 8 vCPUs (Intel Xeon)."]}